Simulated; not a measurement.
{"formula": "Zn2Si2AsP3", "space_group": "C2", "property": "band gap under pressure", "method": {"name": "r²SCAN, from cells of slightly less and more volume with the shape and atoms relaxed, at 0 K", "program": "dft", "known_error": "In our tests of r²SCAN on nine mostly stiff crystals without moments, the gap's dE/d ln V was on average 1.0 eV from the measured one and its dE/dP 7 meV per GPa, though a soft crystal's error per GPa can be many times that."}, "notes": ["The remaining notes are on the crystal's structure and ground state.", "The gap in r²SCAN is typically 20 to 30% too narrow, by our tests."], "values": {"gap_slope_with_pressure_meV_per_GPa": -25.1, "gap_slope_with_log_volume_eV": 2.24, "least_direct_gap_slope_with_log_volume_eV": 2.24, "hydrostatic_bulk_modulus_GPa": 89.3}, "structure": {"cell": {"a": 11.867, "b": 5.424, "c": 5.443, "beta": 116.99}, "sites": [["Zn", "4c", 0.1287, 0, 0.8704], ["Si", "4c", 0.1269, 0.5136, 0.3824], ["As", "2a", 0, 0.2698, 0], ["P", "2b", 0, 0.7427, 0.5], ["P", "4c", 0.2499, 0.7595, 0.268]], "relaxed_in": "r²SCAN", "starting_structure": "a calculated one from the Materials Project"}, "ground_state": {"method": "r²SCAN", "program": "dft", "energy_above_hull_meV_per_atom": 4, "band_gap_eV": 1.49, "magnetic_order": "none"}, "notes_on_the_results": {"notes": ["With 2% less and more volume (steps of 0.02 in ln V), and the shape and atoms relaxed, the pressure changes by +1.87 and −1.71 GPa, which is a bulk modulus of 89.3 GPa. Each 1% of volume changes a by 0.33%, b by 0.33% and c by 0.34%, and the angles too.", "The r²SCAN gap changes by −46 meV when squeezed and by +44 meV when stretched, so dE/d ln V is 2.24 eV and dE/dP is −25.1 meV per GPa.", "The gap stays direct, so the least direct gap has nearly the same slope."]}, "run_times": {"this_property": ["r²SCAN relaxation in a fixed cell, 7 runs (8 atoms, 245 k-points): from 10 s (3 steps) to 34 s (4 steps) on 16 vCPUs, summing to 2.0 min.", "r²SCAN single point with band energies, 3 runs (8 atoms, 60 k-points, bands at 42 k-points): 7 to 20 s each on 4 vCPUs (AMD EPYC), summing to 47 s.", "Together these used 35 vCPU-minutes."]}}